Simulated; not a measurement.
{"formula": "SrCuBi", "space_group": "P6_3/mmc", "property": "Raman spectrum", "method": {"name": "harmonic modes at Γ, from force constants by displacements in r²SCAN+rVV10", "program": "The DFT code, with our own scripts for the modes and their symmetries", "known_error": "In our tests on 8 metals, half of 23 measured Raman lines were met within 2.1%, but three were 13 to 15% off."}, "notes": ["Only a few kinds of bond are examined in naming a mode's motion, so it may also stretch others.", "The lines' areas aren't calculated.", "The k-points can move a metal's low modes far: in our tests a denser mesh raised one by half in one metal, and made a large imaginary one real in another.", "The vibrations are calculated without spin–orbit coupling, which can shift them with such heavy atoms."], "caution": "Some of these results are doubtful; see the notes after them.", "values": {"lines_allowed_by_symmetry": 2, "strongest_line_cm-1": null, "strongest_line_percent_of_area": null, "strongest_line_efficiency_1e-9_per_cm_per_sr": null, "total_efficiency_1e-9_per_cm_per_sr": null, "lines": [{"frequency_cm-1": 54, "symmetry": "E2g", "kinetic_energy_and_motion": "Bi 74%, Cu 26%"}, {"frequency_cm-1": 165, "symmetry": "E2g", "kinetic_energy_and_motion": "Cu 74%, Bi 26%; stretches Cu–Bi"}], "optical_modes_by_where_symmetry_allows_them": {"Raman": "2E2g", "infrared": "2A2u + 2E1u", "neither Raman nor infrared": "2B1g + B2u + E2u"}}, "structure": {"cell": {"a": 4.61, "c": 8.85}, "sites": [["Sr", "2a", 0, 0, 0], ["Cu", "2c", "1/3", "2/3", 0.25], ["Bi", "2d", "1/3", "2/3", 0.75]], "relaxed_in": "r²SCAN+rVV10", "starting_structure": "a calculated one from the Materials Project"}, "ground_state": {"method": "r²SCAN+rVV10", "program": "dft", "energy_above_hull_meV_per_atom": 40, "magnetic_order": "none"}, "notes_on_the_results": {"notes": ["In r²SCAN+rVV10 the crystal has no gap, so any laser would be in resonance.", "A separate calculation of its harmonic spectrum, by frozen waves, found no imaginary mode at its own wavevectors.", "The remaining notes are on the crystal's structure and ground state.", "The ground state's bands, in r²SCAN+rVV10, touch or overlap only slightly, and that functional can close a real gap.", "Spin–orbit coupling takes the ground state's density of states at the Fermi level from 0.01 to 0.10 per eV per atom."]}, "run_times": {"this_property": ["r²SCAN+rVV10 finite-difference Γ-point phonons with their ground state (6 atoms, 726 k-points): 86 s on 16 vCPUs (AMD EPYC)."]}}